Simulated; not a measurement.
{"formula": "CsTi2Br7", "space_group": "P2_1/m", "property": "Bader charges", "method": {"name": "r²SCAN+U+rVV10 (U = 1.4 eV on Ti), with Bader's analysis of the density", "program": "our DFT code", "known_error": "In our tests on over 100 crystals, our DFT code's and VASP's mean charges of an element differed by 0.01 e in the median, and by about 0.3 e at most, in perchlorates, where our DFT code's match a calculation with all the electrons."}, "notes": ["Sites are numbered by element in the order of the structure's list, and are given only where an element's atoms differ by 0.05 e or more.", "A Bader charge is not an oxidation state: in a salt it's usually smaller, and in an alloy it also counts how the atoms share the space.", "Our own script averages the atoms' charges, and gives any maximum of the density on a bond between two like atoms of a non-metal or metalloid to those atoms.", "The remaining notes are on the crystal's structure and ground state.", "In our tests on five chlorides and bromides, the gap in r²SCAN with a U was up to 1.5 eV too narrow.", "r²SCAN+U+rVV10 can choose the wrong magnetic order, or give one to a crystal that really has none.", "A U can give moments to a compound with one d electron that really has none, as it does the metal SrVO₃, and VO₂, whose ions really pair."], "values": {"mean_charges_e": {"Cs": 0.87, "Ti": 1.79, "Br": -0.64}, "charges_of_unlike_sites_e": {"Br1": -0.66, "Br2": -0.66, "Br3": -0.66, "Br4": -0.6, "Br5": -0.63}, "mean_basin_volumes_Å3": {"Cs": 38.4, "Ti": 10.4, "Br": 35.7}}, "structure": {"cell": {"a": 6.634, "b": 12.314, "c": 7.57, "beta": 91.11}, "sites": [["Cs", "2e", 0.0693, 0.25, 0.3668], ["Ti", "4f", 0.4049, 0.1112, 0.8572], ["Br", "2e", 0.1002, 0.25, 0.8683], ["Br", "2e", 0.5585, 0.25, 0.0966], ["Br", "2e", 0.563, 0.25, 0.6322], ["Br", "4f", 0.2476, 0.0017, 0.6257], ["Br", "4f", 0.2615, 0.5012, 0.1171]], "relaxed_in": "r²SCAN+U+rVV10 (U = 1.4 eV on Ti)", "starting_structure": "a guess, made by putting other elements into another crystal's structure, and relaxing or resizing it with learned potentials"}, "ground_state": {"method": "r²SCAN+U+rVV10", "program": "our DFT code", "energy_above_hull_meV_per_atom": 0, "magnetic_order": "antiferromagnetic"}, "run_times": {"this_property": ["Our DFT code, r²SCAN+U+rVV10 single point with Bader charges (20 atoms, 64 k-points, spin-polarised): 2.0 min on 16 vCPUs (Intel Xeon)."]}}